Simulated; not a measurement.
{"formula": "LaRh2PtB", "space_group": "P4/mmm", "property": "optical response and colour of a metal", "method": {"name": "r²SCAN", "program": "dft", "known_error": "In our tests on 21 metals, its reflectance near 633 nm missed the measured one by 4 percentage points in the median, but by 19 to 28 in copper, TiN and AuAl₂, and in an earlier test by 38 in VN."}, "notes": ["The spectrum is that of independent particles, without local fields or spin–orbit coupling. The free electrons' damping isn't calculated, but taken as 0.1 eV. The transitions between bands are smeared by 0.1 eV, and their lifetimes, which would smooth peaks and dips, are left out.", "A reflectance is a flat surface's at normal incidence, and the colour is that of its mirror reflection in daylight. They and ε are means over polarisations. The film is free-standing and has that mean ε, and the sunlight is AM1.5G. The sphere is far smaller than the wavelength, and a value for a range is a mean over photon energy.", "r²SCAN misplaces the f levels of La, so the transitions from or to them are unreliable.", "The lowest plasmon is taken as the first energy at which ε₁ rises through zero with an ε₂ under 2, or under 5 if that zero is sharp. The strongest peak of energy loss can lie far higher. Over 8 eV ε₁ often grazes zero, so the plasmon can be many eV wide, and another zero could have counted. Its energy hasn't been tested against measurement."], "structure": {"cell": {"a": 4.319, "c": 4.255}, "sites": [["La", "1a", 0, 0, 0], ["Rh", "2e", 0, 0.5, 0.5], ["Pt", "1c", 0.5, 0.5, 0], ["B", "1d", 0.5, 0.5, 0.5]], "relaxed_in": "r²SCAN", "starting_structure": "a calculated one from the Open Quantum Materials Database"}, "values": {"unscreened_plasma_energy_of_free_electrons_eV": 2.58, "least_unscreened_plasma_energy_over_polarisations_eV": 2.12, "polarisation_of_plasmon_and_onset": "across c", "lowest_plasmon_eV": 13.42, "interband_onset_eV": null, "reflectance_percent": {"450 nm": 50, "550 nm": 53, "633 nm": 55, "650 nm": 55}, "permittivity_at_633_nm": {"ε1": 9.2, "ε2": 27}, "interband_ε2": {"0.5 eV": 8.5, "0.75 eV": 11, "1 eV": 17, "1.25 eV": 23, "1.5 eV": 29, "2 eV": 27, "3 eV": 16, "5 eV": 11}, "colour_CIELAB": {"L*": 78, "a*": 0, "b*": 3, "C*": 3}, "sunlight_absorbed_by_an_opaque_piece_percent": 48, "daylight_through_a_10_nm_film_percent": 18, "width_of_hyperbolic_range_eV": 0.0, "absorption_of_a_small_sphere_in_water_um2_per_um3": {"400 to 700 nm": 12, "700 to 1350 nm": 2.8}, "mean_interband_ε2_from_800_to_2500_nm": 18}, "ground_state": {"method": "r²SCAN", "program": "dft", "energy_above_hull_meV_per_atom": 44, "magnetic_order": "none"}, "notes_on_the_results": {"notes": ["The free electrons' plasma energy is 2.58 eV (2.8 across c and 2.1 along c). The plasmon is given for light polarised across c, where the crystal conducts best. That polarisation's ε₁ first rises through zero at 0.47 eV, but with an ε₂ of 17 that is too damped to count as a plasmon. The lowest zero that is sharp, or has little loss, is the plasmon at 13.42 eV. By axis, the lowest plasmons are: none under 8 eV (a zero at 0.47 eV is too damped) across c and 7.83 eV (a zero at 0.36 eV is too damped) along c.", "Up to 8 eV, the mean ε₂ of the transitions between bands has local peaks of 30 at 1.6 eV and 13 at 4.6 eV. For light polarised across c, the ε₂ of the transitions between bands is already over 1 at 0.3 eV, the lowest energy that is looked at, so no onset is given. A clear window, in which it stays under 1 just above the plasmon, is looked for only where the plasmon lies under 5 eV.", "At 633 nm, depending on the polarisation, it reflects 54% across c and 57% along c, a contrast of 3 points.", "The absorption of a small sphere of it in water has no strong, clear peak between 0.5 and 5 eV, but rises to 40 μm² per μm³ by 5 eV. The sphere's plasmon needs ε₁ near −3.5 and a small ε₂.", "From 3.28 eV to 3.67 eV, ε₁ is negative for one polarisation and positive for another, and that is the widest of several such stretches. But to count as hyperbolic it has to be larger in size than ε₂ in both, and no such range is 0.05 eV wide. Within that stretch it comes nearest at 3.44 eV, where ε is −0.38 + 13i across c and 2.5 + 14i along c."]}, "run_times": {"this_property": ["r²SCAN single point with independent-particle optics (5 atoms, 686 k-points, 87 bands, k·p interpolation between the k-points): 65 s on 4 vCPUs (AMD EPYC)."]}}